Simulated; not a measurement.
{"formula": "Rb2PdF6", "space_group": "Fm-3m", "property": "point defect", "of": {"defect": "Pd on Rb's site"}, "method": {"name": "r²SCAN supercell at one k-point, searched from several starting structures in PBEsol, corrected for its size, and set against HSE06's band edges", "program": "VASP 6.6.1, with our DFT code for the band edges and the permittivity, and pydefect 0.10.1 for the correction"}, "notes": ["Each charge's spin was chosen at a k-point that splits degenerate levels, and in PBEsol unless another came close there, so a higher one may be the true one. Only the nearest neighbours are listed, so longer bonds may be left out.", "The remaining notes are on the crystal's structure and ground state.", "In our tests on compounds of Rh, Ir, Pd, Pt or Au with oxygen or a halogen, the gap in r²SCAN was typically 30 to 50% narrower than HSE06's, which may itself be too wide."], "caution": "Some of these results are doubtful; see the notes after them.", "values": {"stable_charges": null, "transition_levels": null, "formation_energy_with_fermi_level_at_valence_band_top_eV": null, "formation_energy_with_fermi_level_in_mid_gap_eV": null}, "structure": {"cell": {"a": 8.538}, "sites": [["Rb", "8c", 0.25, 0.25, 0.25], ["Pd", "4a", 0, 0, 0], ["F", "24e", 0.2246, 0, 0]], "relaxed_in": "r²SCAN", "starting_structure": "a calculated one from the Materials Project"}, "ground_state": {"method": "r²SCAN", "program": "our DFT code", "energy_above_hull_meV_per_atom": 0, "magnetic_order": "none"}, "notes_on_the_results": {"notes": ["Charges from +3 to −1 were calculated, in a supercell of 54 atoms whose images lie 10.5 Å apart. There, at one mean-value k-point, away from Γ, VASP relaxed 18 defect structures with PBEsol, and then, with r²SCAN, the best at each charge that the defect held. A relaxation stops, often at its first step in the second functional, once it is predicted to gain under 4 meV more in the first or 8 meV in the second, and that gain is counted. One that runs out of steps may have up to 50 meV left. The size correction (after Kumagai and Oba) uses a static permittivity of 4.9.", "The band edges are HSE06's, by our DFT code, 4.6 eV apart. Aligned by the mean electrostatic potential, HSE06's valence-band top lies 1.32 eV below r²SCAN's, and its conduction-band bottom 0.54 eV above r²SCAN's, whose gap is 2.75 eV with the supercell's settings. Unless it is said below, a deep level stays put while those edges move, so its depth changes by that edge's shift.", "The defect's levels aren't settled, since at a charge of +3 a run didn't finish or didn't settle.", "The study goes on without counting those runs of the defect, so none of the numbers below is settled. That leaves no calculated state at a charge of +3, though one there may be stable. It may lie far lower, so any formation energy below may be far too high, and any charge beyond those that were calculated is a guess. As the Fermi level rises through the gap, the defect's charge goes from +2 to +1, then 0, then −1. (+2/+1) lies 0.71 eV above the valence-band top and 3.90 eV below the conduction-band bottom. (+1/0) lies 2.45 eV above the valence-band top and 2.16 eV below the conduction-band bottom. (0/−1) lies 4.48 eV above the valence-band top and 0.13 eV below the conduction-band bottom.", "At a charge of +2, with one unpaired electron and 53% of the atoms' spin on one Pd, it has 12 F at 2.02 to 3.05 Å, where Rb had 12 F at 3.03 Å, and 4 F atoms have moved 1.0 Å towards the defect's site. At a charge of +1, it has 12 F at 2.04 to 3.11 Å, where Rb had 12 F at 3.03 Å, and 4 F atoms have moved 1.0 Å towards the defect's site. At a charge of 0, with one unpaired electron and 87% of the atoms' spin on one Pd, it has 12 F at 2.31 to 3.17 Å, where Rb had 12 F at 3.03 Å, and 4 F atoms have moved 0.7 to 0.8 Å towards the defect's site. At a charge of −1, it has 5 F at 2.06 to 3.09 Å, where Rb had 12 F at 3.03 Å (of which 7 F are now 3.32 to 4.26 Å away), and lies 1.2 Å off the site, and one F atom has moved 0.7 Å towards the defect's site.", "Formation energy, not settled: 1.80 eV with the Fermi level in mid-gap (−1.21 eV at the valence-band top and 1.81 eV at the conduction-band bottom), under the conditions of growth that favour the defect most, with chemical potentials, counted from the elements at 0 K, of −0.85 eV for Pd and −5.02 eV for Rb, in equilibrium with solid PdF₂ from the Materials Project. Under the conditions that favour it least, it costs 4.74 eV more. Where the energy is below zero, the defect would form until it had moved the Fermi level.", "At a charge of 0 the defect can capture a hole from the valence-band top, which frees 2.45 eV. Its luminescence isn't settled, since its levels aren't, so these numbers are only for information. The atoms then move, by 5.9 amu^½ Å in mass-weighted distance, and give 1.31 eV to phonons, so the emission peaks at 1.14 eV. Of that relaxation, 0.46 eV is the correction for the cell's size, mostly for the ions' polarisation beyond it. The motion and its forces are only those within the cell. By the forces that set off that motion, the phonons' mean energy is 28 meV, and so the Huang–Rhys factor is 46. That makes the band 0.45 eV wide at half its height in the cold, and 0.64 eV at 300 K. The two states' parabolas cross 0.25 eV up, which is the classical barrier to capture without light. Any error in HSE06's gap passes into these energies.", "At a charge of +3 at least one starting structure didn't settle, or rearranged the whole cell, and is left out. Where Pd has a partly filled d or f shell, its levels are less sure, since r²SCAN misplaces such a shell. (0/−1) lies inside r²SCAN's own conduction band, and is in the gap only if it really stays put while that edge moves to HSE06's.", "Another form of this crystal is 2 meV per atom lower, so this one may be unstable to a distortion that this supercell can't hold."], "on_the_method": {"known_error": "This sort of defect wasn't checked systematically, but donors' levels deeper than 0.1 eV were 0.4 eV from measured ones on average, and anion vacancies' 0.6 eV; formation energies were 0.5 eV off for Schottky and Frenkel pairs, nearly all in halides, and a like calculation of neutral oxygen vacancies was 0.8 eV off."}}, "run_times": {"this_property": ["Our DFT code, r²SCAN single point (9 atoms, 4×4×4 k-mesh): 6 s on 4 vCPUs (AMD EPYC).", "Our DFT code, HSE06 single point (9 atoms, 4×4×4 k-mesh): 11 s on 16 vCPUs (AMD EPYC).", "Our DFT code, r²SCAN single point with band energies (9 atoms, 5×5×5 k-mesh, bands at 4 k-points): 7 s on 4 vCPUs (AMD EPYC).", "Our DFT code, r²SCAN DFPT Γ-point phonons, permittivity and Born charges with their ground state (9 atoms, 5×5×5 k-mesh, further k-points of its own for the field's response): 17 s on 16 vCPUs (AMD EPYC).", "pydefect, finite-size charge corrections, 17 runs: 2 to 3 s each on 4 vCPUs (AMD EPYC), summing to 39 s.", "Its runs, timed or not, include those on the perfect crystal, and any on an element, but not those behind its hull of competing phases."]}}